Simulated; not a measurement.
{"formula": "BaMgRhAl2", "space_group": "P4/mmm", "property": "electric field gradients and quadrupole couplings", "method": {"name": "r²SCAN", "program": "dft", "known_error": "In our tests on 74 crystals, none a known magnet or with a U, 83 quadrupole couplings lay typically 10% from the measured ones, but small ones can be far off, and in four salts with nearly degenerate d orbitals Fe's Mössbauer splittings were mostly 1.6 to 3 times too large."}, "notes": ["The gradients are for atoms at rest. Vzz is the tensor's principal value of largest size. A coupling is the size of eQVzz/h, for the isotope's tabulated quadrupole moment Q (Stone, IAEA, INDC(NDS)-0833, 2021).", "The gradients are those of the magnetic state, whose order, uneven filling of the orbitals or slight distortion can give a site a gradient or an asymmetry that the structure's symmetry forbids. Where it makes a site's atoms differ, the largest is given. An NQR line leaves out the hyperfine field of that order, which would split it."], "caution": "Some of these results are doubtful; see the notes after them.", "values": {"sites": {"Ba": {"Vzz_1e21_V_per_m2": -0.95, "asymmetry": 0.0, "isotope": "137Ba", "quadrupole_coupling_size_MHz": 5.39, "highest_NQR_line_MHz": 2.7}, "Mg": {"Vzz_1e21_V_per_m2": -4.15, "asymmetry": 0.0, "isotope": "25Mg", "quadrupole_coupling_size_MHz": 20.0, "highest_NQR_line_MHz": 5.99}, "Rh": {"Vzz_1e21_V_per_m2": 0.64, "asymmetry": 0.0}, "Al": {"Vzz_1e21_V_per_m2": -6.23, "asymmetry": 0.23, "Vzz_axis": "at right angles to c (towards a neighbouring Rh)", "isotope": "27Al", "quadrupole_coupling_size_MHz": 22.1, "highest_NQR_line_MHz": 6.56}}}, "structure": {"cell": {"a": 4.827, "c": 5.061}, "sites": [["Ba", "1a", 0, 0, 0], ["Mg", "1c", 0.5, 0.5, 0], ["Rh", "1d", 0.5, 0.5, 0.5], ["Al", "2e", 0, 0.5, 0.5]], "relaxed_in": "r²SCAN", "starting_structure": "a calculated one from the Alexandria database"}, "ground_state": {"method": "r²SCAN", "program": "dft", "energy_above_hull_meV_per_atom": 84, "magnetic_order": "ferromagnetic", "kind_of_order_is_decided_in_this_method": false}, "notes_on_the_results": {"notes": ["By Löwdin's projections, Al's p orbital along the axis of Vzz holds 0.90 electrons, and the two across it 0.62 each on average. These counts move charge from anions to cations, so they compare only between sites with like neighbours, and to about 0.03 electron. In our tests such counts followed large changes of a gradient, but not always those of about 10%.", "At Ba, Mg and Rh, a coarser mesh of k-points may change the gradient by up to a quarter, or by 0.04 × 10²¹ V/m² where it is small.", "The remaining notes are on the crystal's structure and ground state.", "DFT often gives a metal weak moments that the real one lacks, so this one's may not be real."]}, "run_times": {"this_property": ["r²SCAN single point with electric field gradients (5 atoms, 3,168 k-points, spin-polarised): 34 s on 16 vCPUs (Intel Xeon).", "r²SCAN single point with electric field gradients (5 atoms, 1,568 k-points, spin-polarised): 1.7 min on 4 vCPUs (Intel Xeon).", "r²SCAN single point (5 atoms, 700 k-points, spin-polarised): 54 s on 4 vCPUs (Intel Xeon).", "Together these used 19 vCPU-minutes."]}}